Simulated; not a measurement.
{"formula": "Ni5Cu4", "space_group": "I4/mmm", "property": "relaxed structure and formation energy", "method": {"name": "r²SCAN", "program": "dft", "known_error": "On magnetic metals in our tests, it missed measured formation enthalpies by 0.08 eV per atom and volumes by 2% on average. Its competing phases and elements may have used any of our builds. Put on one zero, their energies agreed within 0.13 meV per atom in nine of ten, but about one magnetic run in fifty ended in another state."}, "notes": ["A learned potential took the relaxation's first steps, and DFT finished it. No distortion of lower symmetry was looked for, except any that an order of spins or orbitals brings, so the crystal may be unstable against one.", "The hull is built from a list of measured and predicted phases of these elements, in the same method. Most of those were relaxed by a learned potential and then loosely by DFT, which in a few left the potential's cell as it was.", "In our tests the cohesive energies of 22 transition metals missed by 0.4 eV per atom on average, and a compound carries its elements' errors in proportion.", "The states at the Fermi level are averaged over about 0.1 eV.", "A label such as Ni1 counts that element's sites, in the structure's order.", "The formation energy is relative to ferromagnetic fcc Ni and fcc Cu.", "Our list of phases has no other structure of this formula, so none was compared.", "r²SCAN can give a metal moments that are too large, or that the real one lacks, and can choose the wrong order."], "caution": "Some of these results are doubtful; see the notes after them.", "structure": {"cell": {"a": 7.454, "c": 3.518}, "sites": [["Ni", "2a", 0, 0, 0], ["Ni", "8h", 0.3355, 0.3355, 0], ["Cu", "8i", 0.331, 0, 0]], "relaxed_in": "r²SCAN", "before_relaxation": {"source": "a calculated one from the Alexandria database", "space_group": "I4/mmm", "cell": {"a": 7.565, "c": 3.541}, "sites": [["Ni", "2a", 0, 0, 0], ["Ni", "8h", 0.3349, 0.3349, 0], ["Cu", "8i", 0.3308, 0, 0]]}}, "values": {"formation_energy_eV_per_atom": 0.058, "energy_above_hull_meV_per_atom": 58, "cohesive_energy_eV_per_atom": 4.26, "band_gap_eV": 0.0, "states_at_fermi_level_per_eV_per_atom": 0.95, "unenhanced_sommerfeld_coefficient_mJ_per_K2_per_mol_of_atoms": 2.25, "density_g_per_cm3": 9.3, "volume_Å3_per_atom": 10.86, "magnetic_order": "ferromagnetic", "kind_of_order_is_decided_in_this_method": false, "net_moment_μB_per_formula_unit": 2.58, "dimensions_of_bonding": 3, "is_polar": false, "nearest_neighbours_Å": {"Ni–Ni": 2.45, "Ni–Cu": 2.47}, "neighbours": {"Ni1": "4 Cu at 2.47 Å and 8 Ni at 2.47 Å [cuboctahedron]", "Ni2": "6 Ni (2 at 2.45, 2 at 2.47 and 2 at 2.52 Å) and 6 Cu (4 at 2.48 and 2 at 2.50 Å) [cuboctahedron]", "Cu": "7 Ni (1 at 2.47, 4 at 2.48 and 2 at 2.50 Å) and 5 Cu (4 at 2.50 and 1 at 2.52 Å) [cuboctahedron]"}, "lowest_mixture_of_other_formulas": [{"formula": "Ni", "share_of_atoms": 0.556}, {"formula": "Cu", "share_of_atoms": 0.444}], "energy_above_that_mixture_meV_per_atom": 58}, "notes_on_the_results": {"notes": ["The relaxed crystal is itself among the listed phases, one from Alexandria.", "The magnetic order is undecided, since the lowest states are too close to rank with confidence."]}, "run_times": {"relaxation_and_ground_state": ["The learned potential PET-OMat, first guess at the structure, which DFT may not use (9 atoms): 8 s on 4 vCPUs (AMD EPYC).", "r²SCAN single point, 10 runs: from 9 s (9 atoms, 320 k-points, light settings) to 45 s (9 atoms, 1,029 k-points, spin-polarised) on 4 vCPUs (AMD EPYC), summing to 4.0 min.", "r²SCAN single point, 7 runs (spin-polarised): from 14 s (9 atoms, 1,280 k-points) to 86 s (36 atoms, 320 k-points) on 16 vCPUs (AMD EPYC), summing to 4.2 min.", "r²SCAN relaxation, 5 runs (spin-polarised): from 11 s (9 atoms, 375 k-points, 5 steps) to 2.7 min (36 atoms, 320 k-points, 4 steps) on 16 vCPUs (AMD EPYC), summing to 4.8 min.", "r²SCAN single point (18 atoms, 180 k-points, spin-polarised, light settings): 2.8 min on 16 vCPUs (AMD EPYC).", "r²SCAN single point with band energies (9 atoms, 1,280 k-points, bands at 229 k-points, spin-polarised): 21 s on 16 vCPUs (AMD EPYC).", "Together these used 3.5 vCPU-hours."]}}